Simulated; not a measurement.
{"formula": "Ba2Sc2Sn2O", "space_group": "I4/mmm", "property": "Mössbauer parameters", "of": {"nucleus": "119Sn"}, "method": {"name": "r²SCAN", "program": "dft", "known_error": "In our tests its isomer shifts missed 27 measured ones by 0.12 mm/s on average, and its splittings were typically a quarter off, and too large for tin(II)."}, "notes": ["The parameters are for atoms at rest. Velocities are for the γ ray of 23.87 keV. The splitting has the sign of eQVzz, for the excited level's tabulated quadrupole moment Q of −132 mb (Stone, IAEA, INDC(NDS)-0833, 2021).", "The isomer shift is against CaSnO₃ or SnO₂, from the density at the nucleus by a straight line that is fitted to the measured shifts of 27 sites. How well it ranks similar crystals hasn't been tested.", "Spin–orbit coupling is left out, which can move the gradients at and beside Sn. In our tests it moved some heavy elements' by next to nothing, and Bi's in Bi₂Se₃ by over half."], "caution": "The crystal's structure or ground state is in some doubt; see the notes after the results.", "values": {"sites": {"Sn": {"isomer_shift_mm_per_s": 1.86, "quadrupole_splitting_mm_per_s": -0.1, "Vzz_1e21_V_per_m2": 1.17, "asymmetry": 0, "Vzz_axis": "along c"}}}, "structure": {"cell": {"a": 4.629, "c": 18.158}, "sites": [["Ba", "4e", 0, 0, 0.1677], ["Sc", "4c", 0, 0.5, 0], ["Sn", "4e", 0, 0, 0.3885], ["O", "2a", 0, 0, 0]], "relaxed_in": "r²SCAN", "starting_structure": "a calculated one from the Alexandria database"}, "ground_state": {"method": "r²SCAN", "program": "dft", "energy_above_hull_meV_per_atom": 18, "magnetic_order": "none"}, "notes_on_the_results": {"notes": ["By Löwdin's projections, Sn's valence shell holds 1.38 s and 3.38 p electrons, of which the p orbital along the axis of Vzz holds 1.17 electrons, and the two across it 1.10 each on average. These counts move charge from anions to cations, so they compare only between sites with like neighbours, and to about 0.03 electron. In our tests an imbalance of under 0.2 electron followed the gradient poorly. In a few test crystals an s electron was worth about +3.6 mm/s of shift, and a p electron −0.4.", "The remaining notes are on the crystal's structure and ground state.", "The ground state's bands, in r²SCAN, touch or overlap only slightly, and that functional can close a real gap."]}, "run_times": {"this_property": ["r²SCAN single point with electric field gradients (7 atoms, 1,944 k-points): 10 s on 16 vCPUs (AMD EPYC).", "r²SCAN single point with electric field gradients (7 atoms, 1,125 k-points): 21 s on 4 vCPUs (AMD EPYC).", "r²SCAN single point (7 atoms, 512 k-points): 19 s on 4 vCPUs (AMD EPYC).", "Together these used 5.3 vCPU-minutes."]}}